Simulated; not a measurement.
{"formula": "Sr2BiAuO6", "space_group": "C2/m", "property": "dielectric response", "method": {"name": "r²SCAN perturbation theory, at 0 K", "program": "dft", "known_error": "In our tests of r²SCAN on salts of Pb or Bi, without spin–orbit coupling, the static permittivity was typically 17% from the measured one and up to 68% (12 crystals), and no electronic permittivity under 10 was compared with a measurement."}, "notes": ["The indices and the reflectance, at normal incidence, hold well below the gap and above the vibrations, and the polarisability is by Clausius and Mossotti's relation. A single permittivity is a mean over directions, and the single index and the reflectance follow from the mean electronic permittivity. The principal indices are listed lowest first, and the birefringence is their spread.", "Tensors have x along a and y in the plane of a and b, and a Born tensor is that of the atom at its site's listed position, with a row for each direction of the field. An element's sites are numbered in the structure's order.", "The listed frequencies are harmonic, at Γ and transverse, with each degenerate set given once. Stability away from Γ wasn't calculated.", "The remaining notes are on the crystal's structure and ground state.", "In our tests on compounds of Rh, Ir, Pd, Pt or Au with oxygen or a halogen, the gap in r²SCAN was typically 30 to 50% narrower than HSE06's, which may itself be too wide."], "caution": "Some of these results are doubtful; see the notes after them.", "structure": {"cell": {"a": 11.363, "b": 5.587, "c": 5.153, "beta": 112.33}, "sites": [["Sr", "4i", 0.2609, 0, 0.7898], ["Bi", "2a", 0, 0, 0], ["Au", "2d", 0, 0.5, 0.5], ["O", "4i", 0.1846, 0, 0.2775], ["O", "8j", 0.0786, 0.2607, 0.8018]], "relaxed_in": "r²SCAN", "starting_structure": "a calculated one from the Alexandria database"}, "values": {"static_permittivity": 15.3, "electronic_permittivity": 4.95, "ionic_permittivity": 10.3, "refractive_index": 2.23, "principal_refractive_indices": [2.037, 2.311, 2.317], "birefringence": 0.28, "reflectance_below_the_gap": 0.144, "electronic_polarisability_Å3_per_formula_unit": 20.5, "static_permittivity_tensor": [[9.26, 0, -1.3], [0, 25.1, 0], [-1.3, 0, 11.5]], "electronic_permittivity_tensor": [[4.15, 0, 0.01], [0, 5.37, 0], [0.01, 0, 5.34]], "born_charges_e": [{"site": "Sr", "mean": 2.59, "tensor": [[2.68, 0, 0.34], [0, 2.38, 0], [0.42, 0, 2.71]]}, {"site": "Bi", "mean": 4.97, "tensor": [[4.32, 0, -0.37], [0, 6.03, 0], [-2.31, 0, 4.56]]}, {"site": "Au", "mean": 2.01, "tensor": [[-0.19, 0, 0.27], [0, 2.86, 0], [1.32, 0, 3.35]]}, {"site": "O1", "mean": -2.16, "tensor": [[-1.86, 0, -0.43], [0, -2.04, 0], [-0.08, 0, -2.57]]}, {"site": "O2", "mean": -1.96, "tensor": [[-1.44, -0.23, 0.07], [-0.1, -2.39, 1.06], [0.08, 1.03, -2.05]]}], "infrared_active_frequencies_cm-1": [80, 115, 134, 163, 168, 193, 204, 276, 295, 346, 405, 435, 565, 603, 646], "permittivity_that_each_adds": [3.88, 0.31, 0.04, 0.51, 0.0, 0.44, 1.96, 1.39, 0.29, 0.18, 0.03, 0.33, 0.39, 0.39, 0.13], "other_optical_frequencies_cm-1": [110, 133, 163, 167, 220, 256, 334, 354, 410, 555, 642, 679], "highest_polar_longitudinal_frequency_cm-1": 692}, "ground_state": {"method": "r²SCAN", "program": "dft", "energy_above_hull_meV_per_atom": 38, "magnetic_order": "none"}, "notes_on_the_results": {"notes": ["The k-mesh may be coarse for the vibrations. It wasn't refined further, since a small error in their forces would change the static permittivity by under 4%.", "Of the 10.3 that the ions add to the mean permittivity, 3.88 comes from the vibration at 80 cm⁻¹ (kinetic energy 65% Sr, 17% O and 14% Bi), 1.96 from that at 204 cm⁻¹ (58% O and 38% Bi) and 1.39 from that at 276 cm⁻¹ (83% O and 10% Bi). The polar vibrations' mean frequency, weighted by what each adds and taken over inverse squares, is 118 cm⁻¹.", "The lowest optical vibration's kinetic energy is 65% Sr, 17% O and 14% Bi, and the highest one's 100% O.", "The structure's symmetry forbids piezoelectricity."]}, "run_times": {"this_property": ["r²SCAN DFPT Γ-point phonons, permittivity and Born charges with their ground state (10 atoms, 120 k-points, further k-points of its own for the field's response): 27 s on 16 vCPUs (AMD EPYC)."]}}